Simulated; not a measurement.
{"film": "amorphous InGaZnO₄ (cooled at 3 K/ps)", "defect": "an oxygen vacancy", "series": "Oxygen vacancies in amorphous InGaZnO₄ (cooled at 3 K/ps), from site to site", "method": "Plane-wave PAW DFT in our DFT code, at the one k-point (¼, ¼, ¼) and at the film's own fixed lattice. r²SCAN found the structures, with the middle of a smooth cutoff at 330 eV in the searches and then at 540 eV. HSE06, DD-PBE0 and HISS are single points at those structures, at 510 eV. DD-PBE0 has 1/ε∞ = 0.275 of exact exchange, by the film's calculated ε∞, and HISS is a double range-separated hybrid. An even number of electrons was relaxed without spin, and then tested for a lower magnetic state in r²SCAN, but in the hybrids only at saddles with a narrow gap. \"HSE06, relaxed\" is no single point, but has each structure converged again in HSE06. At each charge DFT relaxed starting structures about the site, and for a full shell that stayed there a learned potential proposed more. The lowest form at the site was taken, which needn't be the lowest in the cell. Where hops were searched, it then settled, step by step, into any lower minimum that it reaches with its electrons kept, either over less than 0.2 eV or, if that minimum is no hop away, by a way no higher than its lowest hop. Values are for the settled form unless they say otherwise. A vacancy lies at that O site of the perfect film which is left over when all O are matched to those by the least movement, so it can move while trapped electrons stay on some of the same metals. An ionised one often settles at another site, and its main level then includes that move. Annealing, which wasn't done, would let an ionised one find lower sites and the glass close up further about it, and so raise its levels. A formation energy has the Fermi level at the conduction edge, counts O from ½O₂ and H from ½H₂ at rest, and has Kumagai and Oba's correction for a charge's images. A level (q/q′) is the Fermi level at which those charges tie. Levels are counted from the same method's conduction edge in the perfect cell, with its atoms at rest, so a negative one is in the gap and a positive one in the band. That edge is at Γ, from a 2×2×2 mesh. Electrons that spread over more than a quarter of the atoms are the band's, and give no value. Atoms' shares and charges, lengths and harmonic wavenumbers are r²SCAN's. A free energy adds the ideal gas and three modes for each atom that comes or goes, and no other change in the film's vibrations or edges. To see whether the glass itself had relaxed, each full shell's form was undone, with any missing O put back in the best of up to 25 holes. A form one hop away wasn't, and may include such a gain. It's the end of one of the lowest few hops, and others may end lower. In, Ga and Zn count as bonded to O within 2.65, 2.35 and 2.5 Å, and to H within 2.45, 2.2 and 2.25. A bond to O is broken or made if it passes that by 0.15 Å on both sides. Coordinates are in Å from the O, the vacant site, the H or the middle of two H.", "film's_making": "The film is modelled by 8 cubic, periodic and stoichiometric cells of 168 atoms, with no surface and no hydrogen of their own. A learned potential cooled each from a melt, at 3 K/ps from 1,900 to 700 K, at no pressure. r²SCAN relaxed the cells to zero pressure, though a cube keeps a shear stress of about 1 GPa, and aged them: it put a vacancy (neutral, and +2) or a proton at each O, or a hydride beside each metal atom, relaxed, undid that and relaxed again, and kept any form that was over 0.04 eV lower with no O–O or metal–metal bond. A wider search can still find lower ones. A sputtered or ALD film isn't made so, and its structure may differ.", "known_errors": "At 34 sites r²SCAN's search was repeated with twice the effort and another seed. Of their 60 forms, 49 kept their energy within 0.05 eV. Seven came out lower, by up to 0.4 eV (about 30% of r²SCAN's gap), and four higher, by up to 0.75. Forms in five compositions were relaxed again in cells eight times as large, in r²SCAN at the lower cutoff and with no new search. Some bare vacancies then gave their electrons to the band, and fell by 0.4 to 1.5 eV (30% of r²SCAN's gap or more), so the small cell can hold forms that a film wouldn't. They were all three neutral ones whose filled level lay within 0.3 eV of the conduction edge, three of 13 from there to 0.7, and seven of nine at +1 within 0.6, but none of 13 deeper forms. With electrons kept at the defect, 39 levels moved by 0.05 eV (root mean square; 4% of that gap), and 81 formation energies by 0.06, but 20 others, in which more than five atoms move over 0.5 Å, by 0.18 (15%). At the same structures, 16 r²SCAN levels differed in VASP by 0.04 eV, and 40 formation energies by 0.07 (root mean squares; 3 and 5% of the gap). From each method's conduction edge, 29 levels lay on average 0.57 eV higher in r²SCAN than in the RPA with G₀W₀'s edge, and 0.40 higher in HSE06 (19 and 14% of G₀W₀'s gap). DD-PBE0's and HISS's differed from the RPA's by 2 and 5% of it (root mean squares), though their gaps are 17% wider. Where the ionised vacancy barely stays at its site, how far it settles depends on the search. ", "lab_check": "We found no measured thermodynamic level or formation energy of this defect in an amorphous film, so those and their trends with composition are unchecked. In crystalline ZnO, each method makes the vacancy deep, with no stable +1 charge, as is observed. Its filled level's depth there was 32% (1.0 eV) less than its absorption peak's energy in HSE06, which misses our bar of 0.8 eV, and 9 to 11% less in DD-PBE0 and HISS. With no bar set, 53 neutral vacancies' filled levels in amorphous InGaZnO₄ were compared with the mean optical depths of states in two sorts of transistor, which were put down to vacancies only by comparison with DFT. On average HSE06's were 17 and 31% too shallow, DD-PBE0's 36 and 13% too deep, and HISS's within 15%. HSE06's gap of amorphous InGaZnO₄ is 21% under measured ones, and DD-PBE0's and HISS's are 8 to 9% over.", "cell": {"atoms": "In24 Ga24 Zn24 O96", "side_Å": 12.95, "film's_density_g/cm³": 5.88}, "site": "cell 2, site 90 (Ga2Zn), an O that was chosen at random, apart from its cell's others, but its defect then led to a lower form of the cell, in which it needn't be a typical one", "that_O_in_the_perfect_film": {"its_metals_(and_how_many_O_each_has)": "Ga at 1.80 Å (4 O), Ga at 1.87 Å (5 O), Zn at 1.91 Å (4 O)", "Bader_charge_e": -1.32, "electron's_potential_energy_over_the_mean_at_O_eV": 0.1, "atoms_within_3.5_Å_xyz": "O 0.00 0.00 0.00; Ga -1.38 -0.97 0.61; Ga 1.22 0.73 1.21; Zn 1.01 0.31 -1.59; O 2.40 0.96 -0.27; O -0.11 0.54 2.71; O -0.65 -2.22 1.83; O -2.68 0.06 1.37; O 0.51 2.08 -2.19; O -2.09 -2.20 -0.55; O 2.19 -0.72 2.16; O 0.14 3.29 0.65; O 1.38 -0.92 -3.02"}, "cell's_gap_eV": {"r²SCAN": 1.7, "HSE06": 2.81, "DD-PBE0": 3.75, "HISS": 3.75, "HSE06, relaxed": 2.84}, "calculated_static_permittivity_in_the_correction": 12.8, "charges": [{"charge": "+2", "starting_structures": "27, of which 12 went to another place or bonding", "has_settled_at_another_O_site": {"its_metals_(and_how_many_O_each_has)": "Zn at 1.99 Å (5 O), Zn at 2.00 Å (4 O), Ga at 2.01 Å (5 O), In at 2.14 Å (6 O)", "Bader_charge_e": -1.3}, "from_the_chosen_site_Å": 2.76, "film's_change": {"furthest_move": "O by 2.71 Å", "move_over_0.5_Å": "5 O, 1 Zn, 1 In and 1 Ga", "bonds_broken": "2 In–O, 1 Ga–O and 2 Zn–O", "bonds_made": "2 In–O, 3 Ga–O and 2 Zn–O"}, "atoms_within_3.5_Å_xyz": "O 1.69 -0.61 -0.34; Zn 0.61 1.69 1.07; Ga 1.27 0.64 -1.67; In 0.71 -2.10 0.68; O -1.28 1.99 0.44; O -0.61 -1.36 2.26; O 0.03 -0.34 -2.69; O 1.74 0.59 2.21; Ga -1.24 -1.48 -2.15; O 2.16 1.91 -0.41; O -0.68 -2.72 -0.88; O -2.54 -0.46 -1.41; Zn -2.97 0.48 0.15; O 0.34 2.49 -2.08; In 3.34 0.43 0.63; Ga -1.16 3.05 -1.06", "formation_energy_eV": {"r²SCAN": 2.6, "HSE06": 2.75, "DD-PBE0": 3.58, "HISS": 3.69, "HSE06, relaxed": 2.81}, "of_which_the_images'_correction_in_r²SCAN_eV": 0.31}, {"charge": "+1", "starting_structures": "5, of which 1 gave electrons to the conduction band", "trapped_electrons": {"of_the_highest_filled_level": "Ga with 3 O has 26% (and gains 0.52 e), Zn with 3 O has 17% (and gains 0.19 e)", "closest_of_those_metals": "Ga–Zn at 2.97 Å, against 3.49 in the perfect film"}, "film's_change": {"furthest_move": "O by 0.73 Å", "move_over_0.5_Å": "2 O", "bonds_broken": "1 Ga–O", "bonds_made": "2 In–O and 1 Ga–O"}, "trapped_electrons'_Kohn–Sham_level_eV": {"r²SCAN": -1.1, "HSE06": -1.79, "DD-PBE0": -2.67, "HISS": -2.47, "HSE06, relaxed": -1.7}, "formation_energy_eV": {"r²SCAN": 4.28, "HSE06": 4.42, "DD-PBE0": 4.89, "HISS": 5.27, "HSE06, relaxed": 4.45}, "of_which_the_images'_correction_in_r²SCAN_eV": 0.07}, {"charge": "0", "starting_structures": "27, of which 1 gave electrons to the conduction band", "trapped_electrons": {"of_the_highest_filled_level": "Ga with 3 O has 22% (and gains 0.76 e), Zn with 3 O has 19% (and gains 0.40 e)", "closest_of_those_metals": "Ga–Zn at 2.51 Å, against 3.49 in the perfect film"}, "film's_change": {"furthest_move": "O by 0.72 Å", "move_over_0.5_Å": "2 O and 1 Zn", "bonds_broken": "1 Ga–O", "bonds_made": "2 In–O and 1 Ga–O"}, "atoms_within_3.5_Å_xyz": "Ga -1.11 -0.81 0.28; Zn 0.53 0.20 -1.33; Ga 1.39 0.82 1.33; O 2.10 0.90 -0.33; O -0.02 0.59 2.55; O -2.48 0.15 1.15; O -0.76 -2.09 1.73; O 0.34 1.97 -2.20; O -2.05 -2.15 -0.65; O 2.34 -0.58 2.20; O 1.31 -0.89 -2.89; O 0.16 3.29 0.67", "trapped_electrons'_Kohn–Sham_level_eV": {"r²SCAN": -0.85, "HSE06": -1.49, "DD-PBE0": -2.34, "HISS": -2.05, "HSE06, relaxed": -1.49}, "formation_energy_eV": {"r²SCAN": 3.71, "HSE06": 3.61, "DD-PBE0": 3.67, "HISS": 4.09, "HSE06, relaxed": 3.6}}], "level_(+2/0)_from_the_conduction_edge_eV": {"r²SCAN": 0.56, "HSE06": 0.43, "DD-PBE0": 0.05, "HISS": 0.2, "HSE06, relaxed": 0.4}, "stable_charge_at_the_conduction_edge,_before_any_hop": {"r²SCAN": "+2", "HSE06": "+2", "DD-PBE0": "+2", "HISS": "+2", "HSE06, relaxed": "+2"}, "those_methods_agree_on_it": true, "levels_with_every_charge_at_the_chosen_site_eV": {"(+2/0)": {"r²SCAN": -0.32, "HSE06": -0.52, "DD-PBE0": -0.92, "HISS": -0.82}, "(+2/+1)": {"r²SCAN": -0.07}, "(+1/0)": {"r²SCAN": -0.57, "HSE06": -0.82, "DD-PBE0": -1.22, "HISS": -1.18, "HSE06, relaxed": -0.84}}, "correlation_energy_U_there,_the_second_electron's_level_less_the_first's_eV": {"r²SCAN": -0.5, "DD-PBE0": -0.6}, "notes": ["Adding this defect and undoing it lowered the cell by 0.48 eV in r²SCAN, so the search began again from the lower cell, in which the chosen O may have moved, and all values are counted from that.", "At charge +2, it settled further once its search was pooled with another in this cell."], "note_on_the_runs": "A run of rough relaxations has up to four, with the time of all and the steps of the longest.", "run_times": ["rough r²SCAN relaxations of a search, in our DFT code, 72 runs (167 to 168 atoms): 51 to 797 s each on 8 vCPUs (AMD EPYC, Intel Xeon).", "relaxations with a learned potential, and not DFT, 4 runs (167 atoms): 4 to 8 s each on one shared H100.", "r²SCAN relaxation and single point, in our DFT code, 6 runs (167 to 168 atoms): 199 to 683 s each on 8 vCPUs (AMD EPYC, Intel Xeon).", "rough r²SCAN relaxations of a search, in our DFT code, 9 runs (167 to 168 atoms): 174 to 841 s each on 4 vCPUs (AMD EPYC, AMD EPYC 9755, Intel Xeon).", "single points in HSE06, DD-PBE0, HISS, with the search for lower states, in our DFT code (167 atoms): 45 s on one H100.", "HSE06 relaxation and single point, in our DFT code, 2 runs (167 to 168 atoms): 21 to 25 s each on one H100.", "single points in HSE06, DD-PBE0, HISS, with the search for lower states, in our DFT code, 4 runs (167 to 168 atoms): 41 to 136 s each on one H200.", "HSE06 relaxation and single point, in our DFT code, 3 runs (167 atoms): 27 to 51 s each on one H200.", "the molecule O₂ in each method, in our DFT code (2 atoms): 256 s on 8 vCPUs (AMD EPYC).", "r²SCAN force constants by finite differences, in our DFT code (168 atoms): 290 s on 8 vCPUs (AMD EPYC).", "single points in r²SCAN, HSE06, DD-PBE0, HISS, with the search for lower states, in our DFT code (168 atoms): 130 s on one H200.", "single points in HSE06, with the search for lower states, in our DFT code (168 atoms): 34 s on one H200."]}